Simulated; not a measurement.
{"formula": "KDyS2", "space_group": "R-3m", "property": "point defect", "of": {"defect": "Cl on S's site"}, "method": {"name": "HSE06 supercell at one k-point, with the atoms held where r²SCAN+rVV10 left them after a search in PBEsol, and corrected for its size", "program": "VASP 6.6.1, with our DFT code for the band gap and the permittivities, and pydefect 0.10.1 for the correction"}, "notes": ["Charges from +1 to −1 were calculated, in a supercell of 48 atoms whose images lie 11.1 Å apart. There, at one mean-value k-point, away from Γ, VASP relaxed ten defect structures with PBEsol, and then, with r²SCAN+rVV10, the best at each charge that the defect held. A relaxation stops, often at its first step in the second functional, once it is predicted to gain under 4 meV more in the first or 8 meV in the second, and that gain is counted. One that runs out of steps may have up to 50 meV left. The size correction (after Kumagai and Oba) uses a static permittivity of 6.9 to 13.2 by axis.", "Only the nearest neighbours are listed, so longer bonds may be left out.", "The remaining notes are on the crystal's structure and ground state.", "Dy is calculated as trivalent, with its 4f electrons held in the core, so their moment and levels are left out. Its PAW file is pslibrary's, regenerated with an added f projector that was set by agreement with VASP.", "The gap in r²SCAN+rVV10 is usually too narrow, but the 4f levels that are left out, above all Pr's and Tb's, can really lie inside a wide gap, and make the real one narrower still."], "caution": "Some of these results are doubtful; see the notes after them.", "values": {"host_band_gap_eV": 3.22, "stable_charges": [1, 0], "transition_levels": [{"charges": "+1/0", "above_valence_band_eV": 3.15, "below_conduction_band_eV": 0.06, "kind": "shallow donor"}]}, "structure": {"cell": {"a": 4.016, "c": 21.791}, "sites": [["K", "3a", 0, 0, 0], ["Dy", "3b", 0, 0, 0.5], ["S", "6c", 0, 0, 0.2347]], "relaxed_in": "r²SCAN+rVV10", "starting_structure": "a measured one from the Crystallography Open Database"}, "ground_state": {"method": "r²SCAN+rVV10", "program": "our DFT code", "energy_above_hull_meV_per_atom": 0, "magnetic_order_without_4f_moments": "none"}, "notes_on_the_results": {"notes": ["VASP then ran HSE06 on two of the defect's structures and on the perfect cell, with the atoms held. Those are the states that were stable in r²SCAN or might become so, and the hybrid hasn't tested any other charge. The valence-band top is the perfect cell's highest level, moved by r²SCAN's step from its k-point to the true top, and the gap of 3.2 eV is HSE06's by our DFT code. The 4f electrons of Dy are held in the core, so any band edge, level or trapping that they would bring is left out.", "As the Fermi level rises through the gap, the defect's charge goes from +1 to 0. (+1/0) is shallow: no deeper state of its electron was found, and a hydrogen-like model with a calculated band mass of 0.53 free-electron masses binds it by roughly 0.064 eV. No negative state was found to be stable in the gap.", "Counting from the valence-band top, the study from r²SCAN+rVV10's energies, in the same gap, has (+1/0) shallow, about 0.064 eV from the conduction-band bottom by a hydrogen-like model.", "At a charge of +1, it has 3 Dy at 2.90 Å and 3 K at 3.21 Å, where S had 3 Dy at 2.75 Å and 3 K at 3.16 Å.", "In HSE06 some of the charge is in a band at a charge of 0, so that state is left out.", "At a charge of −1 the extra electrons spread widely from each of the search's usual starting structures that settled in PBEsol, whose conduction band lies too low. So four distorted starting structures were relaxed again at a k-point where that band lies 0.28 eV higher. None gave a settled structure with those electrons localised in the gap. A DX centre isn't ruled out.", "These further numbers aren't settled. A state at a charge of 0 isn't counted, since some of the charge is in a band. If it is counted, then by HSE06's own states, at +1 and 0, (+1/0) lies 0.04 eV below the conduction-band bottom. The energy of so spread an electron depends on the cell. At its one k-point, the perfect crystal's lowest empty level lies 0.25 eV above the conduction-band bottom, and the electron gains up to 0.11 eV by exchange with itself.", "A shallow level's depth isn't the hybrid's own, since the model takes its mass and permittivity from the study in r²SCAN. HSE06 often makes so wide a gap too narrow, by a few tenths of an eV or, in the widest, by over 2 eV, so levels may lie further from one edge or both than is given, and one just inside the true gap may be missed.", "The remaining notes are on the crystal's structure and ground state.", "Learned potentials relaxed some other structures of this formula and put them higher, and DFT didn't calculate them, so one may still be lower."], "on_the_method": {"known_error": "Twenty donors' levels were 0.13 eV from measured ones on average, but the eight deeper than 0.1 eV were 0.3 off and the worst 1.2."}}, "run_times": {"this_property": ["Our DFT code, r²SCAN single point, 2 runs (4 atoms): 6 s (108 k-points) and 8 s (400 k-points) on 4 vCPUs (AMD EPYC).", "Our DFT code, r²SCAN single point with band energies, 3 runs (4 atoms): from 6 s (108 k-points, bands at 8 k-points) to 8 s (108 k-points, bands at 68 k-points) on 4 vCPUs (AMD EPYC), summing to 20 s.", "Our DFT code, HSE06 single point (4 atoms, 108 k-points): 11 s on 16 vCPUs (AMD EPYC).", "Our DFT code, r²SCAN DFPT Γ-point phonons, permittivity and Born charges with their ground state (4 atoms, 108 k-points, 256-point k-mesh for the field's response in a reduced basis, 400-point k-mesh for the sum of the electric susceptibility): 2.8 min on 4 vCPUs (AMD EPYC).", "pydefect, finite-size charge corrections, 10 runs: 2 to 3 s each on 4 vCPUs (AMD EPYC), summing to 21 s.", "Its runs, timed or not, include those on the perfect crystal, and the semilocal search for the defect's structures."]}}